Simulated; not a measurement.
{"formula": "SrFe4Sn6", "space_group": "Fmm2", "property": "Mössbauer parameters", "of": {"nucleus": "119Sn"}, "method": {"name": "r²SCAN", "program": "dft", "known_error": "In our tests its isomer shifts missed 27 measured ones by 0.12 mm/s on average, and its splittings were typically a quarter off, and too large for tin(II)."}, "notes": ["The parameters are for atoms at rest. Velocities are for the γ ray of 23.87 keV. The splitting has the sign of eQVzz, for the excited level's tabulated quadrupole moment Q of −132 mb (Stone, IAEA, INDC(NDS)-0833, 2021). A site's number counts its element's sites in the structure's order.", "The hyperfine field rests on the calculated magnetic order, leaves out its orbital and dipolar parts, and isn't given as a value. At Sb in Pd₂MnSb it was 15% too large (Phys. Rev. C 13, OSTI 7362589).", "The isomer shift is against CaSnO₃ or SnO₂, from the density at the nucleus by a straight line that is fitted to the measured shifts of 27 sites. How well it ranks similar crystals hasn't been tested.", "Spin–orbit coupling is left out, which can move the gradients at and beside Sn. In our tests it moved some heavy elements' by next to nothing, and Bi's in Bi₂Se₃ by over half.", "The gradients are those of the magnetic state, whose order, uneven filling of the orbitals or slight distortion can give a site a gradient or an asymmetry that the structure's symmetry forbids.", "Where the asymmetry is near 1, the signs and Vzz's axis say little.", "The remaining notes are on the crystal's structure and ground state.", "r²SCAN puts the magnetic metals Cr, Fe and Co too low in energy beside many of their compounds, so one that has been made can seem unstable, most of all where that element is among its competing phases. r²SCAN puts grey tin, the reference for Sn, about 0.1 eV per atom too far below white tin, the metal (against the real difference in Mehl et al., arXiv:2010.07168). So a metal's formation energy can be about 0.1 eV too high for each Sn atom, as our fit to measured intermetallics also finds, with a wide scatter. That changes its energy above the hull only where elemental Sn is a competing phase.", "r²SCAN can give a metal moments that are too large, or that the real one lacks, and can choose the wrong order."], "values": {"sites": {"Sn1": {"isomer_shift_mm_per_s": 2.14, "quadrupole_splitting_mm_per_s": -1.42, "Vzz_1e21_V_per_m2": 16.1, "asymmetry": 0.65, "Vzz_axis": "along c", "contact_hyperfine_field_T": null}, "Sn2": {"isomer_shift_mm_per_s": 2.2, "quadrupole_splitting_mm_per_s": 2.0, "Vzz_1e21_V_per_m2": -21.2, "asymmetry": 0.94, "Vzz_axis": "towards a neighbouring Fe", "contact_hyperfine_field_T": null}, "Sn3": {"isomer_shift_mm_per_s": 2.24, "quadrupole_splitting_mm_per_s": 1.69, "Vzz_1e21_V_per_m2": -20.0, "asymmetry": 0.37, "Vzz_axis": "towards a neighbouring Fe", "contact_hyperfine_field_T": null}}, "mean_isomer_shift_mm_per_s": 2.2}, "structure": {"cell": {"a": 9.592, "b": 10.329, "c": 9.53}, "sites": [["Sr", "4a", 0, 0, 0], ["Fe", "8c", 0, 0.149, 0.4456], ["Fe", "8d", 0.1297, 0, 0.5941], ["Sn", "8b", 0.25, 0.25, 0.0085], ["Sn", "8c", 0, 0.2099, 0.7232], ["Sn", "8d", 0.1882, 0, 0.304]], "relaxed_in": "r²SCAN", "starting_structure": "a calculated one from the Alexandria database"}, "ground_state": {"method": "r²SCAN", "program": "dft", "energy_above_hull_meV_per_atom": 159, "magnetic_order": "ferromagnetic"}, "notes_on_the_results": {"notes": ["At Sn1 the calculation gives a contact hyperfine field of +24.7 T, counted as positive along the crystal's net spin moment.", "At Sn2 the calculation gives a contact hyperfine field of +23.1 T, counted as positive along the crystal's net spin moment.", "At Sn3 the calculation gives a contact hyperfine field of +33.1 T, counted as positive along the crystal's net spin moment.", "By Löwdin's projections, Sn1's valence shell holds 1.50 s and 2.75 p electrons, of which the p orbital along the axis of Vzz holds 0.77 electrons, and the two across it 0.99 each on average; Sn2's valence shell holds 1.53 s and 2.75 p electrons, of which the p orbital along the axis of Vzz holds 1.08 electrons, and the two across it 0.84 each on average; Sn3's valence shell holds 1.55 s and 2.75 p electrons, of which the p orbital along the axis of Vzz holds 1.09 electrons, and the two across it 0.83 each on average. These counts move charge from anions to cations, so they compare only between sites with like neighbours, and to about 0.03 electron. In our tests such counts followed large changes of a gradient, but not always those of about 10%. In a few test crystals an s electron was worth about +3.6 mm/s of shift, and a p electron −0.4.", "The remaining notes are on the crystal's structure and ground state.", "The crystal's relaxation began in space group Cm with 11 atoms in the primitive cell, and ended within 0.03 Å of the higher symmetry of space group Fmm2."]}, "run_times": {"this_property": ["r²SCAN single point with electric field gradients, 2 runs (11 atoms, spin-polarised): 61 s (432 k-points) and 3.0 min (800 k-points) on 16 vCPUs.", "r²SCAN single point (11 atoms, 432 k-points, spin-polarised): 75 s on 16 vCPUs (AMD EPYC).", "Together these used 85 vCPU-minutes."]}}